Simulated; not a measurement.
{"step": "AlHCl2* → AlHCl* + Cl*", "face": "RuAl(110)", "about": "Part of a network of reactions for the thermal atomic layer deposition of RuAl on itself. The slab was cut from the crystal at rev-vdW-DF2's lattice (a = 2.993 Å), and is 6.3 Å thick, with its lowest 50% of atoms held and Al and Ru outermost. In rev-vdW-DF2 its surface energy is 42% above that of the lowest face that was tried, (100), at chemical potentials midway between those of the film's equilibria with its two neighbouring solids. In rev-vdW-DF2's tests of this slab with Cl, CO and an adatom, a finer k-mesh than the energies' moved an energy of adsorption by up to 0.007 eV (0.4%), a wider cell (where the site was the same) by 0.01 eV (0.6%), and more held layers by 0.05 eV (2.7%), where the percentages are of those energies' mean size. The clean slab has no moment in rev-vdW-DF2, but r²SCAN+rVV10 has a magnetic state that is 1 meV an atom lower, which isn't used.", "method": "Plane-wave PAW DFT in our DFT code. rev-vdW-DF2 made the structures and vibrations, from starts that learned potentials proposed, and r²SCAN+rVV10, optB88-vdW and RPBE are single points on those structures. optB88-vdW is close kin to rev-vdW-DF2, so their agreement shows little, and RPBE has no dispersion, so it binds large fragments too weakly. A star marks what is adsorbed. Each fragment is alone in its cell on a clean face, where a film that grows is crowded and rough. Energies are electronic, with no zero-point energy unless they say so. The slab is Al32Ru32, with its lowest 32 atoms held, in a cell of 1.01 nm² by 22.5 Å, with a dipole correction. Its k-mesh is 2×2 shifted for structures and 3×3 for energies, which are extrapolated from a Gaussian smearing of 0.2 eV. Each energy had a search for lower electronic states. rev-vdW-DF2's also tested for a magnet, and the other methods have spin only where it found one. Wavenumbers are with the slab held still, so by the reduced mass the stretch of a bond to one of its atoms is too low, by up to about half where that atom is much the lighter. Reactants and products are each at their lowest found, and apart, from runs that aren't among those timed here. Free molecules and solids were relaxed in rev-vdW-DF2 too, in cells and meshes of their own, and each method has one cutoff for them and the slab. Atoms count as bonded within 1.22 times the sum of their covalent radii plus 0.1 Å, and hollows of different stacking aren't told apart.", "search": "The learned potential PET-MAD began 18 scans and 40 guesses with the bonds half made, and refined the lowest, which it also tried at 24 other places. Another learned potential climbed from 32 copies of the lowest tops. DFT tried 3 of the lowest paths, and a lower one may exist. Moves between sites and conformers are taken to be faster than the step. One calculator jumped between all these structures, which is the likely cause of any warning on its trajectory's energy.", "known_errors": ["Against 15 barriers of small molecules on Ru, Rh, Ir and NiAl, derived from measurements (three are those of functionals that match molecular beams, one of them RPBE), the mean absolute error was 0.41 eV (46% of the mean size) in rev-vdW-DF2, 0.50 (55%) in r²SCAN+rVV10, 0.35 (39%) in optB88-vdW and 0.16 (18%) in RPBE. On average rev-vdW-DF2 put the 7 from the gas 0.56 eV (77%) too low, the 5 splittings on the surface 0.29 eV (31%) too low and the 3 recombinations 0.28 eV (22%) too high. In rev-vdW-DF2, 29 differences between them of over 0.2 eV (0.87 on average) were 58% off, and 86% had the right sign. So rev-vdW-DF2 missed our pass mark (0.2 eV and 25%, with differences under 50% off and 85% right in sign). RPBE met it. Trends between faces are barely tested. No measured case had a halogen, a precursor or a large ligand, or was on Mo or a silicide.", "In all 26 whole reactions that were checked against tabulated enthalpies (of metal halides, carbonyls and RuO₄), all four methods put the way from the gaseous precursor to the film too far uphill, by a mean 1.6 to 1.9 eV a molecule (47% to 57% of the mean size). Their spread doesn't show this error, and how it's shared among the steps is unknown.", "A random 162 steps were searched again on PET-MAD alone, about three times as hard and from another seed. In rev-vdW-DF2 its top was over 0.1 eV lower (about 14% of a typical barrier) in 24, and that much higher in 11. Only 10 of the lower ones were converged saddles that lead to the products, and those were at most 0.5 eV lower.", "As a test of the program alone, VASP made r²SCAN+rVV10 single points on the same structures for 1099 steps of smaller fragments without spin. Its barriers differed from our DFT code's by a mean 0.004 eV (0.6% of their mean size), and by at most 0.03."], "outcome": "The top is a saddle that was converged on DFT's forces, with a negative curvature along its mode. DFT relaxations from its two sides gave the structures before and after it. Those could stop at 0.05 eV/Å, so either may be a shelf and no true minimum.", "top_above_the_reactants_eV": {"rev-vdW-DF2": 0.14, "r²SCAN+rVV10": 0.15, "optB88-vdW": 0.17, "RPBE": 0.18, "range": "0.04 eV, 25% of their mean size (0.03 eV without RPBE)"}, "top_above_the_free_molecule_eV": {"rev-vdW-DF2": -2.78, "r²SCAN+rVV10": -3.16, "optB88-vdW": -2.66, "RPBE": -1.95, "range": "1.21 eV, 46% of their mean size (0.50 eV without RPBE)", "signs": "agree"}, "reaction_energy_eV": {"rev-vdW-DF2": -0.18, "r²SCAN+rVV10": -0.2, "optB88-vdW": -0.12, "RPBE": -0.09, "range": "0.11 eV, 75% of their mean size (0.08 eV without RPBE)", "signs": "agree"}, "rates": {"about": "By transition-state theory, at kT/h over the highest in free energy of the top and the two sides, with no tunnelling, diffusion or count of equivalent paths. Where two fragments meet, a constant is per site, and is to be multiplied by both coverages. The adsorbate's atoms vibrate harmonically on a rigid slab, with imaginary modes and those under 50 cm⁻¹ raised to that, which understates the entropy of what is loosely bound.", "°C": [200, 300, 400], "forward": {"rev-vdW-DF2_zero_point_change_to_the_top_eV": -0.02, "rev-vdW-DF2_prefactor_over_the_top_at_300_°C_per_s": "3.7e+12", "log10_rate_constant_per_s": {"rev-vdW-DF2": [11.3, 11.6, 11.7], "r²SCAN+rVV10": [11.2, 11.5, 11.7], "optB88-vdW": [10.9, 11.3, 11.5], "RPBE": [10.8, 11.2, 11.4], "range": [0.5, 0.4, 0.3], "range_without_RPBE": [0.4, 0.3, 0.2]}}, "backward": {"rev-vdW-DF2_zero_point_change_to_the_top_eV": -0.01, "rev-vdW-DF2_prefactor_over_the_top_at_300_°C_per_s": "4.4e+12", "log10_rate_constant_per_s": {"rev-vdW-DF2": [9.4, 10.0, 10.4], "r²SCAN+rVV10": [9.1, 9.7, 10.2], "optB88-vdW": [9.7, 10.2, 10.6], "RPBE": [9.9, 10.4, 10.7], "range": [0.8, 0.7, 0.5], "range_without_RPBE": [0.6, 0.5, 0.4]}}, "from_the_gas": {"about": "Of an ideal gas that is trapped at every collision, and then either leaves or takes this step, on 15 sites a nm².", "collisions_per_site_and_s_at_10_Pa": [8100.0, 7400.0, 6800.0], "log10_chance_per_collision": {"rev-vdW-DF2": [0.0, 0.0, 0.0], "r²SCAN+rVV10": [0.0, 0.0, 0.0], "optB88-vdW": [0.0, 0.0, 0.0], "RPBE": [0.0, 0.0, 0.0], "range": [0.0, 0.0, 0.0], "range_without_RPBE": [0.0, 0.0, 0.0]}}}, "in_rev-vdW-DF2": {"apart": {"AlHCl2*": "Al to 1 Al and 2 Ru; Cl to 1 Ru; H to 1 Ru", "AlHCl*": "Al to 2 Al and 2 Ru; H to 1 Ru", "Cl*": "Cl to 1 Al and 2 Ru"}, "along_the_path": {"before": {"eV_against_the_top_on_the_structures_mesh": -0.15, "parting_Al1–Cl2_Å": 2.22, "bonded": "Al to 1 Al and 2 Ru; Cl to 1 Ru; H to 1 Ru"}, "top": {"eV_against_the_top_on_the_structures_mesh": 0.0, "parting_Al1–Cl2_Å": 2.64, "bonded": "Al to 2 Al and 2 Ru; Cl to 1 Al and 1 Ru; H to 1 Ru"}, "after": {"eV_against_the_top_on_the_structures_mesh": -0.3, "parting_Al1–Cl2_Å": 3.34, "bonded": "Al to 2 Al and 2 Ru; Cl to 1 Al and 2 Ru; H to 1 Ru"}}, "at_the_top": {"bonds_to_the_slab_Å": {"Al1–Ru(s)": [2.41, 2.52], "Al1–Al(s)": [2.83, 3.04], "Cl2–Al(s)": [2.5], "Cl2–Ru(s)": [2.56], "H4–Ru(s)": [1.66]}, "own_bonds_Å": {"Al1–Cl2": 2.64, "Al1–Cl3": 2.1, "Al1–H4": 2.01}, "bader_charge_e": 0.12, "bader_charges_e": {"Al1": 1.92, "Cl2": -0.7, "Cl3": -0.8, "H4": -0.31}, "work_function_eV": {"clean": 4.91, "with_it": 5.38}, "d_band_centre_of_the_bonded_atoms_when_clean_eV": -0.83, "largest_move_of_a_slab_atom_Å": 0.15, "wavenumbers_cm-1": "54i 44 56 102 144 191 200 232 242 545 565 1780", "structure_Å": "Al1 0.00 0.00 1.99; Cl2 -0.18 -2.63 2.20; Cl3 -0.41 0.34 4.02; H4 1.31 1.49 1.70; Al(s) -1.64 1.08 -0.05; Al(s) 1.81 -1.34 -0.06; Ru(s) 1.00 1.12 0.11; Ru(s) -0.88 -1.39 0.08; Al(s) 0.14 -3.83 0.02"}}, "notes": ["No barrier was sought between the gas and its adsorbed state."], "run_times": ["a search for a fragment's poses with the learned potential PET-MAD (68 atoms): 360 s on 16 vCPUs (AMD EPYC).", "a search for a step's saddles with the learned potential PET-MAD (68 atoms): 345 s on 16 vCPUs (Intel Xeon).", "rev-vdW-DF2 search for a saddle and its ends in our DFT code, with the learned potential PET-MAD choosing the steps (68 atoms): 508 s on 16 vCPUs (Intel Xeon).", "rev-vdW-DF2 relaxation of a slab in our DFT code (64 atoms): 22 s on 16 vCPUs (AMD EPYC).", "rev-vdW-DF2 single point on a slab in our DFT code, with a search for lower electronic states, 3 runs (64 to 68 atoms): 40 to 566 s each on 16 vCPUs (AMD EPYC, Intel Xeon).", "r²SCAN+rVV10 single point on a slab in our DFT code, with a search for lower electronic states, 2 runs (64 to 68 atoms): 60 to 94 s each on 16 vCPUs (AMD EPYC, Intel Xeon).", "optB88-vdW single point on a slab in our DFT code, with a search for lower electronic states, 2 runs (64 to 68 atoms): 35 to 61 s each on 16 vCPUs (AMD EPYC, Intel Xeon).", "RPBE single point on a slab in our DFT code, with a search for lower electronic states, 2 runs (64 to 68 atoms): 20 to 22 s each on 16 vCPUs (AMD EPYC, Intel Xeon).", "searches for saddles and their ends with a learned potential, and not DFT (68 atoms): 18 s on one shared H100.", "rev-vdW-DF2 force constants of an adsorbate by finite differences in our DFT code (68 atoms): 199 s on 16 vCPUs (AMD EPYC)."]}